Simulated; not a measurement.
{"capacitor": "A film of polar (Pca2₁) ZrO₂ (001), 8 cation planes thick, at the polar bulk's lattice, between WSi₂(110) electrodes", "model": "It's a periodic stack at 0 K, which starts as one domain with abrupt, coherent interfaces, though the search may move their outermost anions. One slab of the electrode joins the film's top to the next image's bottom, which shorts the capacitor. The cell's area is 80.0 Å², each plane has 6 of the film's cations, and the electrodes are strained onto it. Unless a change is named, the film starts stoichiometric, with each face ending in half of a plane of O, one for each outermost cation. Polarisation is counted from the cubic fluorite's, with every O kept between its two planes of cations.", "method": "Plane-wave PAW DFT in VASP 6.6.1 at 520 eV, with 3 irreducible k-points, Gaussian smearing of 0.15 eV and no spin. For each face the learned potential PET-MAD proposed structures, from a basin-hopping search of the registry and the outermost atoms' places, at one orientation of the electrode. Where it found several low ones, they were ranked by three DFT steps each, in a film of 6 cation planes whose middle was held as in the bulk. The whole stack's atoms and its third cell vector were then relaxed in r²SCAN+rVV10, with PET-MAD proposing the steps. Every other method is a single point on that structure. A barrier is the distance from the Fermi level to the film's band edge, extrapolated to its outermost cations along the straight line of the electrostatic potential at its middle's atoms, whose slope is the field. In a polar (001) fluorite that line is fitted with a tail from each face, which falls to 31% a plane, so its field is the one that the middle would have without the faces' distortions. r²SCAN+rVV10's edges are those of a crystal that repeats the film's middle, on a Γ-centred mesh and without spin–orbit coupling. Each other method's edges are those, moved by its difference from r²SCAN+rVV10 in the bulk. r²SCAN+rVV10, PBEsol, LDA and RPBE, whose gaps are too small, are each self-consistent in the whole stack, as is TASK, whose gap is wider. The values with HSE06's edges keep r²SCAN+rVV10's potential and Fermi level in the stack. The polarisation is the Berry phase of the crystal that repeats the middle, and the displacement field adds the electrons' response to the film's field, by PBEsol's optical permittivity. A layer's offset is null where it lacks a fifth or more of the bulk's anions. A contact is a pair within 1.2 times the sum of its covalent radii, and isn't a bond where anions lie between two metals.", "known_errors": "These ideal interfaces miss our marks against measured ones, which are rough, oxidised and full of defects. Our 52 barriers with HSE06's edges are a mean of 0.6 eV (28%) off, counting three that we couldn't calculate as wholly wrong, and their changes between electrodes 0.47 eV (94%), with 71% of signs right. In GaN the Fermi level always came out too near the valence band, by up to 1.2 eV. In our own tests, HSE06 in the whole stack differed from its edges alone by a mean of 0.15 eV, and by up to 0.7 (25%). An electrode twice as thick moved two stacks' barriers by up to 0.07 eV (3%), and Quantum ESPRESSO matched VASP's PBEsol barriers to a mean of 0.01 eV (under 1%). The barriers' changes on switching also miss our mark. Eight are a mean of 0.7 eV (130%) from measured ones, which is worse than guessing no change. SrRuO₃'s screening length on BaTiO₃ is 2.1 and 3.4 times two measured ones. An electrode twice as thick moved two stacks' changes by 0.05 eV (14 and 10%). Faces of nearly the same energy can have very different barriers, and the search can miss a lower one. Between HfO₂, Hf₀.₅Zr₀.₅O₂ and ZrO₂ on one electrode, beyond the usual shift between those films, 30% of the barriers differed by over 0.25 eV (14% of their mean), and the worst by 2.5 eV, which can reverse the change on switching. So such a difference may come from the face that was found, and not from the film or electrode.", "numerical_checks": "The relaxation took 6 DFT points, and left a largest force of 0.029 eV/Å. With the faces' tails fitted, r²SCAN+rVV10's voltage across the film, as the top's barrier less the bottom's, is 1.06 V, where a plain line gives 0.68. A single point with spin ended with no moment over 0.05 µB. A finer k-mesh moves PBEsol's barriers by up to 0.032 eV (0.8% of its gap), and the voltage across the film from 0.998 to 0.957 V (by 4%).", "doubts": ["The electrode is strained by up to 7.2%."], "the_film's_bulk": {"lattice": "stress-free", "atoms_in_its_cell": 12, "that_cell's_r²SCAN+rVV10_edges_A": [5.269, 5.059, 5.081], "angles_deg": [90.0, 90.0, 90.0], "gaps_eV": {"r²SCAN+rVV10": 4.39, "PBEsol": 3.83, "LDA": 3.79, "RPBE": 3.93, "TASK": 5.1, "HSE06": 5.53}, "the_polar_phase's_r²SCAN+rVV10_polarisation_across_the_film_uC_per_cm2": 54.3, "its_PBEsol_optical_permittivity": 5.43}, "the_electrodes": {"crystal": "tetragonal WSi₂", "face": "WSi₂(110)", "r²SCAN+rVV10_bulk_a_b_c_A": [3.205, 3.205, 7.793], "principal_strains_to_fit_the_film_percent": [-2.4, -7.2], "atomic_planes": 5, "atoms_in_its_first_plane": {"W": 5, "Si": 10}}, "on_switching": {"about": "The downward state is the upward one inverted. Each polarity has its own lowest interfaces, so these include any change in their bonding or registry, which a real electrode may not follow. The effective screening length is ε₀ times the barrier's change over the displacement field's, and is negative where that bonding outweighs the imperfect screening.", "either_electrode": {"electron_barrier_with_the_polarisation_pointing_away_less_towards_it_eV": {"r²SCAN+rVV10": -1.06, "PBEsol": -1.0, "LDA": -1.0, "RPBE": -1.03, "TASK": -1.18, "the_methods_agree_in_sign": "yes", "PBEsol_on_a_finer_k-mesh": -0.96}, "r²SCAN+rVV10_effective_screening_length_A": -0.069}}, "polarised_upwards": {"outcome": "It stays polar, with 120% of the bulk's polarisation across its middle.", "between_the_outermost_cation_planes_A": 17.55, "barriers_at_the_bottom_and_top_eV": {"HSE06's edges on r²SCAN+rVV10's line-up": {"for_electrons": [1.64, 2.7], "for_holes": [3.92, 2.86]}, "r²SCAN+rVV10": {"for_electrons": [1.23, 2.29], "for_holes": [3.2, 2.13]}, "PBEsol": {"for_electrons": [1.0, 2.0], "for_holes": [2.86, 1.86]}, "LDA": {"for_electrons": [0.95, 1.95], "for_holes": [2.87, 1.87]}, "RPBE": {"for_electrons": [1.04, 2.07], "for_holes": [2.92, 1.89]}, "TASK": {"for_electrons": [1.48, 2.65], "for_holes": [3.66, 2.48]}, "PBEsol_on_a_finer_k-mesh": {"for_electrons": [1.01, 1.97], "for_holes": [2.85, 1.89]}}, "upward_field_in_the_film_MV_per_cm": {"r²SCAN+rVV10": 6.0, "PBEsol": 5.7, "LDA": 5.7, "RPBE": 5.8, "TASK": 6.7}, "r²SCAN+rVV10_in_the_middle": {"upward_polarisation_of_its_structure_at_no_field_uC_per_cm2": 65.3, "upward_displacement_field_uC_per_cm2": 68.2, "strain_across_the_film_percent": -0.6}, "r²SCAN+rVV10_cation_planes_from_the_bottom": {"height_A": [0.0, 2.52, 5.07, 7.6, 10.13, 12.65, 15.14, 17.55], "cations'_offset_above_their_layer's_anions_A": [null, 0.33, 0.34, 0.34, 0.35, 0.36, 0.37, null], "that_offset_in_the_bulk_A": [0.29, 0.29, 0.29, 0.29, 0.29, 0.29, 0.29, 0.29], "states_at_the_Fermi_level_per_eV_and_cation": [0.048, 0.0025, 0.00015, 1.3e-05, 2.9e-05, 0.00038, 0.0035, 0.083], "nearest_phase_of_each_pair_of_neighbouring_layers": ["polar upwards", "polar upwards", "polar upwards", "polar upwards", "polar upwards", "polar upwards", "polar upwards, but distorted"], "cations'_mean_Bader_charge_e": [2.59, 2.68, 2.68, 2.68, 2.68, 2.68, 2.68, 2.39]}, "r²SCAN+rVV10_interfaces": {"bottom": {"outermost_cations_to_the_electrode's_first_plane_A": 3.26, "that_plane's_buckling_A": 1.22, "outermost_non-metals'_heights_beyond_those_cations_A": {"O": [1.04, 1.17, 1.26, 1.32, 1.32, 1.48]}, "contacts_from_the_film_to_the_electrode": [{"pair": "O–Si", "per_nm2": 5.0, "shortest_and_mean_A": [1.67, 1.71]}, {"pair": "O–W", "per_nm2": 5.0, "shortest_and_mean_A": [2.09, 2.25]}, {"pair": "Zr–Si", "per_nm2": 6.3, "shortest_and_mean_A": [2.92, 3.26]}, {"pair": "Zr–W", "per_nm2": 7.5, "shortest_and_mean_A": [3.41, 3.61]}], "Bader_charge_of_the_electrode's_nearer_half_e_per_nm2": 3.9, "outermost_non-metals'_mean_Bader_charges_e": {"O": -1.43}, "search": "PET-MAD relaxed 192 structures, and DFT tried 4. In J/m² over the chosen one they had 0.02, 0.09, 0.00, 0.23 in r²SCAN+rVV10, roughly, and -0.05, -0.03, 0.00, 0.06 on PET-MAD."}, "top": {"outermost_cations_to_the_electrode's_first_plane_A": 2.68, "that_plane's_buckling_A": 0.87, "outermost_non-metals'_heights_beyond_those_cations_A": {"O": [-0.19, -0.12, 0.22, 0.34, 0.52, 0.55]}, "contacts_from_the_film_to_the_electrode": [{"pair": "O–Si", "per_nm2": 2.5, "shortest_and_mean_A": [1.77, 1.78]}, {"pair": "O–W", "per_nm2": 2.5, "shortest_and_mean_A": [2.3, 2.31]}, {"pair": "Zr–W", "per_nm2": 10.0, "shortest_and_mean_A": [2.87, 3.21]}, {"pair": "Zr–Si", "per_nm2": 13.8, "shortest_and_mean_A": [2.92, 3.07]}], "the_film_is_reconstructed_here": "Its atoms under the outermost cations lie up to 0.6 Å from the bulk's sites.", "Bader_charge_of_the_electrode's_nearer_half_e_per_nm2": -0.56, "outermost_non-metals'_mean_Bader_charges_e": {"O": -1.36}, "search": "PET-MAD relaxed 192 structures, and DFT tried 4. In J/m² over the chosen one they had 0.00, 0.05, 0.05, 0.16 in r²SCAN+rVV10, roughly, and 0.00, 0.02, 0.02, 0.04 on PET-MAD."}}, "r²SCAN+rVV10_structure": {"formula": "O96Zr48W25Si50", "cell_A": [[5.269, 5.059, 0.0], [-5.269, 10.118, 0.0], [-1.569, 0.199, 32.907]], "only_these_atoms_are_printed": "those from 0.7 Å inside the outermost cations' planes to 3.7 Å outside", "atoms_x_y_z_A": "Si -4.24 10.09 -3.58; Si -0.18 11.01 -3.48; W -2.56 11.90 -3.46; W 3.78 5.38 -3.44; Si 0.23 2.24 -3.43; Si 1.29 6.19 -3.42; Si 2.29 10.42 -3.40; Si 3.06 7.77 -3.38; W -3.68 7.69 -3.38; W -0.63 4.60 -3.35; Si -1.27 7.04 -3.34; W 0.64 8.61 -3.31; Si -1.87 9.44 -2.87; Si 1.72 3.98 -2.70; Si -0.60 13.45 -2.36; O -1.57 12.38 -1.48; O -1.34 3.88 -1.32; O 0.79 13.56 -1.32; O 0.95 8.85 -1.26; O -1.85 9.23 -1.17; O 1.58 4.07 -1.04; Zr 2.49 7.86 -0.13; Zr 5.05 5.05 -0.03; Zr -2.87 7.73 -0.02; Zr -0.13 4.92 0.01; Zr -0.21 9.97 0.02; Zr 2.45 2.57 0.15; O 3.36 6.05 0.52; O -1.91 6.02 0.57; O 0.78 6.68 0.58; O 0.69 1.63 0.59; O 0.71 11.69 0.65; O -0.50 5.69 17.36; O -0.50 10.75 17.42; Zr 2.67 4.91 17.50; Zr 0.15 12.61 17.52; Zr -2.39 4.99 17.54; Zr 0.06 2.41 17.56; Zr 0.16 7.55 17.56; Zr -2.40 10.04 17.61; O -3.07 6.95 17.77; O 4.66 5.49 17.89; O -3.36 11.81 18.07; O 2.03 6.71 18.10; Si -2.83 7.15 19.53; Si 4.66 5.16 19.63; Si 0.38 4.16 20.08; W 2.15 5.86 20.25; W 1.21 1.79 20.25; Si 2.97 3.53 20.32; Si 1.38 8.24 20.34; W -1.02 8.82 20.34; Si 3.98 7.49 20.34; Si -1.63 11.20 20.37; Si 0.80 10.61 20.37; Si -0.33 6.48 20.38; Si -3.41 9.49 20.38; W -2.09 4.79 20.39; W 0.06 12.95 20.39"}}, "run_times": ["r²SCAN+rVV10 relaxation of the film's bulk crystal in VASP (12 atoms): 608 s on 32 vCPUs (AMD EPYC).", "r²SCAN+rVV10, PBEsol, LDA, RPBE, TASK band edges of the film's bulk crystal in VASP (12 atoms): 92 s on 32 vCPUs (AMD EPYC).", "HSE06 band edges of the film's bulk crystal in VASP (12 atoms): 2,387 s on 32 vCPUs (AMD EPYC).", "r²SCAN+rVV10 Berry phases and PBEsol optical permittivity of the film's bulk crystal in VASP (12 atoms): 736 s on 32 vCPUs (AMD EPYC).", "r²SCAN+rVV10 relaxation of an electrode's bulk crystal in VASP (6 atoms): 1,018 s on 16 vCPUs (AMD EPYC).", "search for an interface's structure with the learned potential PET-MAD, 2 runs (147 atoms): 1,085 to 1,091 s each on 32 vCPUs (AMD EPYC, Intel Xeon).", "first relaxation of a capacitor with the learned potential PET-MAD, 8 runs (183 to 219 atoms): 33 to 43 s each on 8 vCPUs (AMD EPYC).", "r²SCAN+rVV10 relaxation of a capacitor in VASP, with steps from PET-MAD, 8 runs (183 to 219 atoms): 2,242 to 6,432 s each on 32 vCPUs (AMD EPYC, Intel Xeon).", "r²SCAN+rVV10 single point of a capacitor in VASP, with Bader charges by critic2 (219 atoms): 1,722 s on 32 vCPUs (AMD EPYC).", "PBEsol, LDA, RPBE single points of a capacitor in VASP (219 atoms): 2,271 s on 32 vCPUs (AMD EPYC).", "PBEsol single point of a capacitor in VASP (219 atoms): 1,264 s on 32 vCPUs (Intel Xeon).", "r²SCAN+rVV10 single point of a capacitor with spin in VASP (219 atoms): 6,505 s on 32 vCPUs (AMD EPYC).", "TASK single point of a capacitor in VASP (219 atoms): 1,749 s on 32 vCPUs (AMD EPYC).", "r²SCAN+rVV10 band edges and Berry phase of a crystal that repeats the film's middle in VASP (12 atoms): 105 s on 32 vCPUs (AMD EPYC)."]}